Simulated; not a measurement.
{"material": "ScNi₂Ga on AlGaAs₂(001)", "family": "metallic compounds on III–V and II–VI semiconductors", "design": {"semiconductor": "AlGaAs2", "face": "(001)", "contact": "ScNi2Ga"}, "name": "ScNi₂Ga on AlGaAs₂(001)", "semiconductor": "AlGaAs2", "semiconductor_face": "(001)", "contact": "ScNi2Ga", "contact_structure": "relaxed from COD 1523490", "contact_space_group": "Fm-3m", "spin": "none, so any magnetic order is left out", "terminating_element": null, "segregated_element": null, "method": "Periodic cells of alternating semiconductor and contact, each with two interfaces and its own orientation of the contact, which takes the strain. The learned potential PET-MAD chose each cell's endings and arrangement. Our DFT code then relaxed all but the semiconductor's middle in r²SCAN (PAW, 480 eV). A barrier joins r²SCAN's Fermi level to the bulk's HSE06 band edges through the electrostatic potential in that middle, with spin–orbit coupling in the valence edge. It and the interface energy are means of the cell's two interfaces. The interface energy is against the bulk semiconductor and the strained contact, whose strain energy is the learned potential's, at the chemical potentials given, and against the pure element for any added atoms. A relaxation has settled once its forces are under 0.12 eV/Å and the next step promises under 0.03 eV, or once they are under 0.35 eV/Å and two steps have gained under 0.03 eV.", "check_against_measurements": {"summary": "This method failed its comparison with measurements on such contacts. Against 47 published barriers of cleanly laid contacts on III–V crystals, nearly all pure metals and two on an antimony-covered face, it was 0.30 eV off (root mean square), and 0.19 eV too low on average. The difference between two contacts on one crystal was 0.22 eV off, which is worse than the 0.17 eV of predicting none, though the difference between two semiconductors under one metal did beat that. These compounds, the ordered alloys and interface energies are unchecked. So these values are this method's, and aren't known to be a real contact's.", "properties": {}}, "notes": ["arsenic's chemical potential is against its layers as r²SCAN relaxed them, which lie much further apart than in grey arsenic", "every interface is clean and at 0 K; the search lets the outer 3 to 4 Å of each crystal mix, which for a reactive metal can take up most or all of the contact, as that may be only 11 Å thick", "the search is short and can miss the lowest arrangement, and the barriers have no image lowering or band bending", "the k-mesh is shifted to leave out the zone's centre, so states at a band's very edge aren't sampled; a negative barrier means that the Fermi level lies in the band, and its size is rough", "VASP supplied the band edges' small steps from the k-mesh to the true extrema, and the spin–orbit shift", "AlGaAs₂ is an ordered crystal, which stands for the alloy with equal parts", "a parent compound's calculated gap is 0.2 to 0.4 eV too narrow, so this crystal's is probably narrower than the real alloy's"], "caution": "Some of these results are doubtful; see the notes after them.", "electron_barrier_eV": 0.71, "hole_barrier_eV": 1.03, "hse06_band_gap_eV": 1.74, "interface_energy_J_per_m2": 0.05, "values_are": "means over the cells", "cells_without_a_result": 0, "barrier_standard_error_eV": 0.15, "barrier_standard_error_is": "from the difference between a cell's two interfaces", "chemical_potentials_against_the_elements_eV": {"Al": -0.71, "Ga": -0.71, "As": -0.36, "Sc": -0.79, "Ni": -0.39}, "cells": [{"contact_face": "(100)", "contact_strains_percent": [-5.2, -5.2], "area_angstrom2": 64.5, "formula": "Al16As36Ga34Ni32Sc21", "electron_barrier_eV": 0.64, "hole_barrier_eV": 1.1, "interface_energy_J_per_m2": -0.11, "rough_electron_barriers_at_the_semiconductors_upper_and_lower_faces_from_the_field_in_its_middle_eV": [1.08, 0.21], "k_mesh": [4, 4, 1], "largest_force_eV_per_angstrom": 0.076, "relaxation_settled": true, "thickest_mixed_layer_angstrom": 0.0, "contact_atoms": 72, "contact_atoms_over_3.6_angstrom_from_the_semiconductors": 56, "structure_from_the_learned_potential": {"lattice_angstrom": [[8.029, 0.0, 0.0], [0.0, 8.029, 0.0], [-0.028, 0.519, 40.004]], "species": ["Ga", "Ga", "Ga", "Ga", "Sc", "Sc", "Sc", "Sc", "Ni", "Ni", "Ni", "Ni", "Ni", "Ni", "Ni", "Ni", "Sc", "Ga", "Ga", "Ga", "Sc", "Sc", "Sc", "Sc", "As", "As", "As", "As", "Al", "Al", "Al", "Al", "As", "As", "As", "As", "Ga", "Ga", "Ga", "Ga", "As", "As", "As", "As", "Al", "Al", "Al", "Al", "As", "As", "As", "As", "Ga", "Ga", "Ga", "Ga", "As", "As", "As", "As", "Al", "Al", "Al", "Al", "As", "As", "As", "As", "Ga", "Ga", "Ga", "Ga", "As", "As", "As", "As", "Al", "Al", "Al", "Al", "As", "As", "As", "As", "Ga", "Ga", "Ga", "As", "As", "As", "As", "Sc", "Sc", "Sc", "Sc", "Ga", "Ga", "Ga", "Ga", "Ni", "Ni", "Ni", "Ni", "Ni", "Ni", "Ni", "Ni", "Sc", "Sc", "Sc", "Sc", "Ga", "Ga", "Ga", "Ga", "Ni", "Ni", "Ni", "Ni", "Ni", "Ni", "Ni", "Ni", "Ga", "Ga", "Ga", "Ga", "Sc", "Sc", "Sc", "Sc", "Ni", "Ni", "Ni", "Ni", "Ni", "Ni", "Ni", "Ni"], "cartesian_positions_angstrom": [[8.006, 5.51, -17.188], [4.063, 5.506, -17.176], [0.032, 1.527, -17.12], [4.01, 1.528, -17.1], [6.041, 3.492, -17.005], [2.016, 3.598, -16.877], [2.018, 7.508, -16.856], [6.042, 7.521, -16.829], [3.999, 3.19, -15.21], [0.035, 3.144, -15.188], [4.042, 0.127, -15.083], [8.027, 0.17, -15.074], [2.032, 1.632, -14.99], [6.019, 1.663, -14.989], [0.141, 5.724, -14.768], [3.887, 5.716, -14.749], [6.037, 4.315, -14.116], [2.01, 4.163, -14.082], [2.013, 7.275, -14.07], [6.042, 7.207, -14.04], [4.009, 1.608, -13.153], [0.032, 1.608, -13.121], [3.99, 5.955, -12.22], [0.047, 5.954, -12.22], [6.032, 7.986, -11.478], [2.016, 7.961, -11.467], [6.032, 4.085, -11.438], [2.018, 4.081, -11.425], [2.012, 2.031, -10.002], [6.026, 2.037, -10.009], [6.028, 6.039, -9.868], [2.01, 6.028, -9.835], [0.004, 2.001, -8.588], [4.02, 2.002, -8.588], [4.026, 6.034, -8.478], [8.025, 6.034, -8.475], [4.017, 3.979, -7.092], [0.002, 3.977, -7.092], [4.017, 0.046, -7.081], [-0.0, 0.047, -7.08], [6.024, 0.008, -5.682], [6.024, 4.006, -5.691], [2.01, 0.008, -5.685], [2.01, 4.007, -5.691], [6.022, 6.022, -4.256], [6.022, 2.007, -4.256], [2.007, 6.022, -4.256], [2.007, 2.007, -4.256], [0.0, 6.022, -2.844], [0.0, 2.007, -2.844], [4.015, 6.022, -2.844], [4.015, 2.007, -2.844], [0.0, 0.0, -1.422], [0.0, 4.015, -1.422], [4.015, 0.0, -1.422], [4.015, 4.015, -1.422], [6.022, 0.0, 0.0], [6.022, 4.015, 0.0], [2.007, 0.0, 0.0], [2.007, 4.015, 0.0], [6.022, 6.022, 1.411], [6.022, 2.007, 1.411], [2.007, 6.022, 1.411], [2.007, 2.007, 1.411], [0.0, 6.022, 2.822], [0.0, 2.007, 2.822], [4.015, 6.022, 2.822], [4.015, 2.007, 2.822], [0.0, 0.0, 4.245], [0.0, 4.015, 4.245], [4.015, 0.0, 4.245], [4.015, 4.015, 4.245], [6.005, 0.01, 5.684], [6.014, 4.004, 5.668], [2.023, 0.007, 5.683], [2.017, 4.002, 5.667], [5.88, 6.015, 7.056], [2.146, 6.012, 7.057], [2.106, 2.014, 7.111], [5.921, 2.017, 7.113], [8.026, 6.016, 8.304], [8.028, 2.005, 8.436], [4.013, 5.71, 8.608], [4.012, 2.187, 8.662], [4.017, 7.931, 9.467], [0.005, 7.947, 9.736], [8.029, 4.091, 9.748], [5.99, 7.94, 11.211], [2.041, 7.943, 11.214], [6.026, 4.073, 11.269], [1.989, 4.081, 11.276], [4.003, 2.157, 11.571], [8.021, 2.025, 11.848], [4.026, 5.933, 12.308], [8.012, 5.864, 12.618], [5.976, 0.559, 13.65], [2.033, 0.559, 13.652], [6.045, 3.468, 13.688], [1.962, 3.467, 13.691], [4.005, 2.021, 14.293], [8.016, 1.959, 14.359], [4.003, 7.408, 14.532], [4.003, 4.608, 14.541], [8.018, 7.503, 14.605], [6.031, 6.017, 14.685], [1.974, 6.017, 14.701], [8.017, 4.484, 14.735], [6.007, 0.071, 16.373], [1.998, 0.072, 16.37], [5.981, 3.983, 16.416], [2.024, 3.984, 16.419], [4.002, 6.04, 16.614], [8.014, 6.042, 16.63], [4.0, 2.02, 16.754], [8.014, 2.043, 16.788], [4.006, 4.053, 18.172], [3.997, -0.003, 18.141], [8.013, 4.061, 18.158], [8.022, -0.003, 18.14], [2.0, 6.06, 18.131], [2.0, 2.009, 18.208], [6.003, 6.049, 18.139], [6.002, 2.018, 18.212], [6.009, 4.039, 19.775], [6.007, 0.013, 19.75], [1.992, 4.04, 19.744], [1.993, 0.02, 19.782], [8.017, 2.02, 19.781], [8.022, 6.054, 19.752], [4.0, 2.017, 19.784], [3.996, 6.052, 19.756], [1.996, 2.034, 21.384], [1.994, 6.062, 21.359], [6.006, 1.983, 21.379], [6.006, 6.072, 21.341], [8.047, 4.033, 21.351], [8.009, 0.029, 21.392], [3.97, 4.029, 21.358], [4.007, 0.027, 21.403]]}, "structure_relaxed_in_r2scan": {"lattice_angstrom": [[8.029, 0.0, 0.0], [0.0, 8.029, 0.0], [-0.023, 0.517, 40.007]], "species": ["Ga", "Ga", "Ga", "Ga", "Sc", "Sc", "Sc", "Sc", "Ni", "Ni", "Ni", "Ni", "Ni", "Ni", "Ni", "Ni", "Sc", "Ga", "Ga", "Ga", "Sc", "Sc", "Sc", "Sc", "As", "As", "As", "As", "Al", "Al", "Al", "Al", "As", "As", "As", "As", "Ga", "Ga", "Ga", "Ga", "As", "As", "As", "As", "Al", "Al", "Al", "Al", "As", "As", "As", "As", "Ga", "Ga", "Ga", "Ga", "As", "As", "As", "As", "Al", "Al", "Al", "Al", "As", "As", "As", "As", "Ga", "Ga", "Ga", "Ga", "As", "As", "As", "As", "Al", "Al", "Al", "Al", "As", "As", "As", "As", "Ga", "Ga", "Ga", "As", "As", "As", "As", "Sc", "Sc", "Sc", "Sc", "Ga", "Ga", "Ga", "Ga", "Ni", "Ni", "Ni", "Ni", "Ni", "Ni", "Ni", "Ni", "Sc", "Sc", "Sc", "Sc", "Ga", "Ga", "Ga", "Ga", "Ni", "Ni", "Ni", "Ni", "Ni", "Ni", "Ni", "Ni", "Ga", "Ga", "Ga", "Ga", "Sc", "Sc", "Sc", "Sc", "Ni", "Ni", "Ni", "Ni", "Ni", "Ni", "Ni", "Ni"], "cartesian_positions_angstrom": [[8.006, 5.514, -17.225], [4.06, 5.513, -17.223], [0.033, 1.524, -17.132], [4.004, 1.524, -17.124], [6.033, 3.48, -16.994], [2.017, 3.588, -16.864], [2.018, 7.507, -16.834], [6.034, 7.526, -16.807], [4.007, 3.165, -15.188], [0.028, 3.137, -15.176], [4.045, 0.111, -15.088], [8.02, 0.134, -15.08], [2.024, 1.606, -15.065], [6.025, 1.655, -15.018], [0.19, 5.703, -14.816], [3.835, 5.698, -14.811], [6.033, 4.329, -14.127], [2.013, 4.166, -14.085], [2.015, 7.274, -14.068], [6.034, 7.161, -14.037], [4.034, 1.614, -13.157], [0.002, 1.618, -13.138], [4.005, 5.972, -12.278], [0.024, 5.974, -12.275], [6.027, 8.015, -11.483], [2.014, 7.966, -11.477], [6.028, 4.082, -11.43], [2.013, 4.068, -11.424], [2.011, 2.032, -10.004], [6.026, 2.041, -10.0], [6.025, 6.047, -9.87], [2.012, 6.02, -9.854], [0.006, 2.005, -8.569], [4.016, 2.005, -8.57], [4.021, 6.036, -8.472], [8.029, 6.037, -8.474], [4.015, 3.984, -7.101], [0.004, 3.985, -7.101], [4.016, 0.04, -7.089], [0.004, 0.04, -7.088], [6.024, 0.008, -5.676], [6.024, 4.008, -5.683], [2.009, 0.008, -5.674], [2.009, 4.011, -5.68], [6.022, 6.022, -4.256], [6.022, 2.007, -4.256], [2.007, 6.022, -4.256], [2.007, 2.007, -4.256], [0.0, 6.022, -2.844], [0.0, 2.007, -2.844], [4.015, 6.022, -2.844], [4.015, 2.007, -2.844], [0.0, 0.0, -1.422], [0.0, 4.015, -1.422], [4.015, 0.0, -1.422], [4.015, 4.015, -1.422], [6.022, 0.0, 0.0], [6.022, 4.015, 0.0], [2.007, 0.0, 0.0], [2.007, 4.015, 0.0], [6.022, 6.022, 1.411], [6.022, 2.007, 1.411], [2.007, 6.022, 1.411], [2.007, 2.007, 1.411], [0.0, 6.022, 2.822], [0.0, 2.007, 2.822], [4.015, 6.022, 2.822], [4.015, 2.007, 2.822], [0.0, 0.0, 4.245], [0.0, 4.015, 4.245], [4.015, 0.0, 4.245], [4.015, 4.015, 4.245], [6.011, 0.018, 5.664], [6.017, 4.004, 5.648], [2.018, 0.018, 5.664], [2.011, 4.004, 5.648], [5.877, 6.019, 7.051], [2.15, 6.019, 7.051], [2.1, 2.021, 7.116], [5.926, 2.021, 7.115], [8.028, 6.024, 8.282], [8.027, 2.018, 8.431], [4.013, 5.718, 8.596], [4.014, 2.222, 8.636], [4.016, 7.958, 9.446], [-0.002, 7.948, 9.733], [8.028, 4.112, 9.749], [5.981, 7.975, 11.2], [2.044, 7.975, 11.195], [6.057, 4.109, 11.314], [1.963, 4.107, 11.316], [4.009, 2.196, 11.597], [8.018, 2.052, 11.883], [4.011, 5.953, 12.39], [8.026, 5.778, 12.736], [5.974, 0.527, 13.648], [2.035, 0.516, 13.637], [6.029, 3.411, 13.726], [1.981, 3.412, 13.729], [4.003, 1.986, 14.334], [8.021, 1.923, 14.371], [4.007, 7.391, 14.539], [4.006, 4.577, 14.541], [8.018, 7.538, 14.619], [6.05, 6.0, 14.758], [1.962, 6.001, 14.771], [8.02, 4.37, 14.789], [6.004, 0.078, 16.354], [2.004, 0.089, 16.338], [5.971, 3.986, 16.424], [2.036, 3.979, 16.429], [4.003, 6.038, 16.629], [8.018, 6.033, 16.602], [4.007, 2.028, 16.785], [8.015, 2.05, 16.799], [4.008, 4.058, 18.2], [3.993, -0.003, 18.147], [8.013, 4.064, 18.169], [8.028, -0.006, 18.137], [1.994, 6.074, 18.135], [1.998, 1.999, 18.212], [6.01, 6.058, 18.154], [6.008, 2.014, 18.221], [6.012, 4.037, 19.771], [6.011, 0.017, 19.741], [1.992, 4.042, 19.736], [1.995, 0.024, 19.783], [8.021, 2.016, 19.788], [8.025, 6.06, 19.739], [3.999, 2.014, 19.792], [3.994, 6.058, 19.748], [1.995, 2.041, 21.369], [1.994, 6.061, 21.367], [6.01, 1.972, 21.351], [6.011, 6.074, 21.341], [8.051, 4.031, 21.347], [8.012, 0.038, 21.404], [3.967, 4.031, 21.344], [4.009, 0.035, 21.403]]}}, {"contact_face": "(110)", "contact_strains_percent": [0.6, -5.2], "area_angstrom2": 96.7, "formula": "Al24As54Ga49Ni50Sc31", "electron_barrier_eV": 0.74, "hole_barrier_eV": 1.0, "interface_energy_J_per_m2": 0.22, "rough_electron_barriers_at_the_semiconductors_upper_and_lower_faces_from_the_field_in_its_middle_eV": [1.0, 0.47], "k_mesh": [6, 2, 1], "largest_force_eV_per_angstrom": 0.086, "relaxation_settled": true, "thickest_mixed_layer_angstrom": 2.9, "contact_atoms": 106, "contact_atoms_over_3.6_angstrom_from_the_semiconductors": 68, "structure_from_the_learned_potential": {"lattice_angstrom": [[4.015, 4.015, 0.0], [-12.044, 12.044, 0.0], [-2.185, -0.288, 39.059]], "species": ["Ga", "Ga", "Ga", "Sc", "Ni", "Ga", "Ni", "Sc", "Sc", "Ni", "Ni", "Ni", "Ni", "Sc", "Ni", "Ni", "As", "Ni", "Ni", "Ga", "Ga", "Ni", "Ga", "Sc", "Sc", "Sc", "Sc", "Ni", "Ni", "As", "Sc", "As", "As", "As", "As", "Sc", "Al", "Al", "Al", "Al", "Al", "Al", "As", "As", "As", "As", "As", "As", "Ga", "Ga", "Ga", "Ga", "Ga", "Ga", "As", "As", "As", "As", "As", "As", "Al", "Al", "Al", "Al", "Al", "Al", "As", "As", "As", "As", "As", "As", "Ga", "Ga", "Ga", "Ga", "Ga", "Ga", "As", "As", "As", "As", "As", "As", "Al", "Al", "Al", "Al", "Al", "Al", "As", "As", "As", "As", "As", "As", "Ga", "Ga", "Ga", "Ga", "Ga", "Ga", "As", "As", "As", "As", "As", "As", "Al", "Al", "Al", "Al", "Al", "Al", "As", "As", "As", "As", "As", "As", "Ga", "Ga", "Ga", "Ga", "Ga", "Sc", "As", "As", "As", "Ga", "As", "Ni", "Sc", "Sc", "Sc", "Sc", "Ni", "Ni", "Ni", "Ni", "Ga", "Ga", "As", "As", "Ni", "Sc", "Ni", "Ni", "Sc", "Ni", "Ni", "Ni", "Sc", "Ni", "Ni", "Ga", "Ga", "Ga", "Sc", "Ga", "Ga", "Ga", "Ga", "Ga", "Ni", "Ni", "Ni", "Ni", "Sc", "Sc", "Sc", "Sc", "Ni", "Ni", "Ni", "Ni", "Ga", "Ga", "Ga", "Ga", "Ni", "Ni", "Ni", "Ni", "Sc", "Sc", "Sc", "Sc", "Ni", "Ni", "Ni", "Ni", "Ga", "Ga", "Ga", "Ga", "Ni", "Ni", "Ni", "Ni", "Sc", "Sc", "Sc", "Sc", "Ni", "Ni", "Ni", "Ni"], "cartesian_positions_angstrom": [[-6.028, 7.396, -15.71], [-0.075, 1.312, -15.472], [-9.074, 10.395, -15.515], [-3.992, 9.416, -15.582], [-0.583, 3.862, -15.44], [-3.003, 4.342, -15.265], [1.439, 5.896, -15.388], [-1.114, 6.462, -15.278], [-7.02, 12.353, -15.22], [-9.6, 12.799, -15.325], [-4.425, 12.018, -15.396], [-7.495, 14.89, -15.295], [-6.669, 9.756, -15.347], [1.974, 3.285, -15.074], [-3.636, 6.863, -15.244], [-1.302, 9.121, -14.978], [-5.472, 10.84, -13.577], [-2.986, 10.707, -13.563], [-5.214, 8.387, -13.566], [0.314, 4.904, -13.395], [-2.739, 8.156, -13.436], [0.114, 7.348, -13.109], [-8.45, 13.654, -13.198], [-1.276, 2.518, -13.151], [-10.972, 12.228, -12.993], [-8.053, 9.28, -12.927], [-4.443, 5.923, -12.744], [1.611, 2.96, -12.422], [-6.583, 11.901, -11.832], [-2.31, 4.237, -11.405], [-4.206, 9.767, -11.465], [-8.879, 11.557, -11.459], [-6.237, 7.848, -11.426], [2.992, 4.458, -11.231], [-1.894, 8.095, -11.138], [0.324, 4.053, -10.619], [-9.765, 13.8, -10.451], [-6.012, 13.544, -10.204], [-6.489, 10.522, -9.983], [-1.96, 2.295, -9.855], [-2.048, 6.091, -9.845], [-5.992, 6.092, -9.672], [-7.99, 14.022, -8.723], [0.193, 2.101, -8.636], [-4.189, 10.046, -8.566], [0.021, 5.984, -8.488], [-8.24, 9.964, -8.46], [-3.976, 6.063, -8.368], [-7.978, 16.004, -7.24], [-8.084, 12.078, -7.167], [-4.056, 12.029, -7.055], [0.104, 3.963, -7.029], [-4.056, 8.114, -7.042], [0.02, 8.037, -7.022], [-6.08, 12.032, -5.685], [-10.058, 12.061, -5.712], [-2.013, 8.034, -5.672], [-6.051, 8.02, -5.655], [2.114, 4.028, -5.694], [-1.96, 4.003, -5.679], [-6.022, 10.037, -4.256], [-10.037, 10.037, -4.256], [-2.007, 6.022, -4.256], [-6.022, 6.022, -4.256], [2.007, 2.007, -4.256], [-2.007, 2.007, -4.256], [-4.015, 10.037, -2.844], [-8.029, 10.037, -2.844], [0.0, 6.022, -2.844], [-4.015, 6.022, -2.844], [-8.029, 14.051, -2.844], [0.0, 2.007, -2.844], [-8.029, 8.029, -1.422], [-8.029, 12.044, -1.422], [-4.015, 4.015, -1.422], [-4.015, 8.029, -1.422], [0.0, 0.0, -1.422], [0.0, 4.015, -1.422], [-6.022, 12.044, 0.0], [-10.037, 12.044, 0.0], [-2.007, 8.029, 0.0], [-6.022, 8.029, 0.0], [2.007, 4.015, 0.0], [-2.007, 4.015, 0.0], [-6.022, 10.037, 1.411], [-10.037, 10.037, 1.411], [-2.007, 6.022, 1.411], [-6.022, 6.022, 1.411], [2.007, 2.007, 1.411], [-2.007, 2.007, 1.411], [-4.015, 10.037, 2.822], [-8.029, 10.037, 2.822], [0.0, 6.022, 2.822], [-4.015, 6.022, 2.822], [-8.029, 14.051, 2.822], [0.0, 2.007, 2.822], [-8.029, 8.029, 4.245], [-8.029, 12.044, 4.245], [-4.015, 4.015, 4.245], [-4.015, 8.029, 4.245], [0.0, 0.0, 4.245], [0.0, 4.015, 4.245], [-6.03, 12.049, 5.663], [-10.034, 12.019, 5.688], [-2.0, 8.02, 5.64], [-6.021, 8.094, 5.664], [2.019, 3.994, 5.679], [-2.015, 3.978, 5.721], [-2.041, 10.055, 6.967], [-10.024, 14.029, 7.079], [-6.032, 14.02, 7.091], [-1.976, 6.042, 7.082], [-6.004, 10.093, 7.119], [1.974, 5.953, 7.158], [-4.08, 6.175, 8.375], [0.056, 2.034, 8.517], [-8.052, 9.94, 8.512], [-3.938, 10.132, 8.467], [-8.023, 13.962, 8.577], [-0.055, 5.819, 8.614], [-0.037, 8.091, 9.569], [-11.966, 12.036, 9.845], [-7.969, 11.892, 9.936], [-4.407, 8.172, 9.892], [-7.504, 8.048, 10.051], [-0.448, 3.609, 10.612], [2.041, 4.829, 11.087], [-1.988, 7.879, 11.138], [-5.784, 11.021, 11.194], [-2.876, 5.489, 11.423], [-10.011, 11.777, 11.556], [-5.904, 8.727, 11.623], [0.156, 6.58, 12.18], [-3.358, 9.693, 12.578], [-6.268, 13.126, 12.718], [-8.513, 15.485, 12.886], [-8.073, 8.143, 12.668], [0.964, 4.036, 13.046], [-1.235, 2.013, 12.983], [-4.737, 4.987, 12.922], [-7.571, 10.493, 12.896], [1.144, 1.705, 13.079], [-1.408, 4.408, 13.102], [-4.837, 7.305, 13.047], [-3.006, 3.317, 14.398], [-9.26, 12.054, 14.681], [-8.814, 9.466, 14.861], [-0.598, 5.596, 14.95], [-3.194, 5.928, 14.862], [-5.883, 6.351, 14.957], [-6.764, 11.601, 14.961], [2.274, 2.575, 15.059], [-6.259, 8.953, 14.746], [-3.702, 8.515, 14.98], [0.244, 0.553, 15.105], [1.826, 5.034, 15.153], [-4.309, 11.034, 14.961], [-1.247, 8.002, 15.091], [-0.272, 3.052, 15.209], [-7.295, 14.108, 15.122], [-1.702, 4.588, 17.208], [-4.776, 7.514, 17.084], [-7.761, 10.537, 17.028], [1.288, 1.544, 17.234], [-2.29, 7.005, 17.106], [-5.316, 10.011, 16.948], [-8.33, 12.99, 17.032], [0.79, 4.078, 17.298], [-2.776, 9.518, 17.187], [-5.769, 12.579, 17.13], [3.312, 3.519, 17.279], [0.315, 6.61, 17.125], [-1.2, 2.023, 17.347], [-4.23, 5.106, 17.199], [-7.243, 8.052, 16.969], [-10.189, 11.131, 17.053], [-1.22, 8.053, 19.343], [-4.236, 11.07, 19.193], [-7.244, 14.08, 19.319], [1.795, 5.047, 19.457], [-5.758, 6.525, 19.338], [-8.743, 9.569, 19.259], [0.288, 0.544, 19.421], [-2.732, 3.528, 19.296], [-6.232, 9.048, 19.162], [-9.245, 12.069, 19.306], [-0.216, 3.051, 19.44], [-3.227, 6.052, 19.367], [-0.686, 5.579, 19.31], [-3.718, 8.569, 19.393], [-6.742, 11.559, 19.275], [2.289, 2.526, 19.422], [-4.74, 7.545, 21.486], [-7.743, 10.578, 21.464], [1.287, 1.534, 21.632], [-1.712, 4.547, 21.543], [-5.248, 10.069, 21.27], [-8.301, 13.039, 21.54], [0.737, 3.982, 21.634], [-2.223, 7.007, 21.554], [-5.746, 12.608, 21.393], [3.29, 3.542, 21.534], [0.29, 6.558, 21.487], [-2.697, 9.522, 21.544], [-4.186, 5.069, 21.592], [-7.208, 8.077, 21.302], [-10.211, 11.141, 21.521], [-1.17, 2.086, 21.676]]}, "structure_relaxed_in_r2scan": {"lattice_angstrom": [[4.015, 4.015, 0.0], [-12.044, 12.044, 0.0], [-2.221, -0.305, 39.156]], "species": ["Ga", "Ga", "Ga", "Sc", "Ni", "Ga", "Ni", "Sc", "Sc", "Ni", "Ni", "Ni", "Ni", "Sc", "Ni", "Ni", "As", "Ni", "Ni", "Ga", "Ga", "Ni", "Ga", "Sc", "Sc", "Sc", "Sc", "Ni", "Ni", "As", "Sc", "As", "As", "As", "As", "Sc", "Al", "Al", "Al", "Al", "Al", "Al", "As", "As", "As", "As", "As", "As", "Ga", "Ga", "Ga", "Ga", "Ga", "Ga", "As", "As", "As", "As", "As", "As", "Al", "Al", "Al", "Al", "Al", "Al", "As", "As", "As", "As", "As", "As", "Ga", "Ga", "Ga", "Ga", "Ga", "Ga", "As", "As", "As", "As", "As", "As", "Al", "Al", "Al", "Al", "Al", "Al", "As", "As", "As", "As", "As", "As", "Ga", "Ga", "Ga", "Ga", "Ga", "Ga", "As", "As", "As", "As", "As", "As", "Al", "Al", "Al", "Al", "Al", "Al", "As", "As", "As", "As", "As", "As", "Ga", "Ga", "Ga", "Ga", "Ga", "Sc", "As", "As", "As", "Ga", "As", "Ni", "Sc", "Sc", "Sc", "Sc", "Ni", "Ni", "Ni", "Ni", "Ga", "Ga", "As", "As", "Ni", "Sc", "Ni", "Ni", "Sc", "Ni", "Ni", "Ni", "Sc", "Ni", "Ni", "Ga", "Ga", "Ga", "Sc", "Ga", "Ga", "Ga", "Ga", "Ga", "Ni", "Ni", "Ni", "Ni", "Sc", "Sc", "Sc", "Sc", "Ni", "Ni", "Ni", "Ni", "Ga", "Ga", "Ga", "Ga", "Ni", "Ni", "Ni", "Ni", "Sc", "Sc", "Sc", "Sc", "Ni", "Ni", "Ni", "Ni", "Ga", "Ga", "Ga", "Ga", "Ni", "Ni", "Ni", "Ni", "Sc", "Sc", "Sc", "Sc", "Ni", "Ni", "Ni", "Ni"], "cartesian_positions_angstrom": [[-6.005, 7.416, -15.726], [-0.035, 1.359, -15.387], [-9.052, 10.414, -15.557], [-4.014, 9.448, -15.604], [-0.592, 3.91, -15.449], [-3.012, 4.372, -15.219], [1.449, 5.95, -15.455], [-1.134, 6.518, -15.188], [-6.969, 12.319, -15.332], [-9.555, 12.838, -15.278], [-4.392, 12.036, -15.301], [-7.438, 14.915, -15.288], [-6.761, 9.686, -15.098], [2.041, 3.352, -14.923], [-3.668, 6.86, -15.109], [-1.316, 9.161, -14.99], [-5.484, 10.847, -13.545], [-2.986, 10.74, -13.553], [-5.219, 8.409, -13.526], [0.246, 4.932, -13.337], [-2.743, 8.23, -13.404], [-0.053, 7.333, -12.868], [-8.303, 13.586, -13.156], [-1.332, 2.507, -13.162], [-10.97, 12.263, -12.932], [-8.253, 9.289, -12.848], [-4.425, 5.971, -12.72], [1.552, 2.835, -12.476], [-6.597, 11.991, -11.844], [-2.325, 4.229, -11.366], [-4.19, 9.758, -11.449], [-8.901, 11.537, -11.398], [-6.272, 7.891, -11.407], [2.929, 4.37, -11.296], [-1.84, 8.073, -11.133], [0.285, 4.028, -10.664], [-9.807, 13.784, -10.433], [-6.027, 13.573, -10.182], [-6.53, 10.531, -10.032], [-1.957, 2.236, -9.896], [-2.031, 6.083, -9.831], [-5.95, 6.109, -9.686], [-8.017, 14.017, -8.707], [0.175, 2.08, -8.62], [-4.157, 10.037, -8.576], [0.041, 5.966, -8.479], [-8.233, 9.956, -8.444], [-3.957, 6.056, -8.357], [-7.992, 15.999, -7.234], [-8.09, 12.065, -7.161], [-4.028, 12.015, -7.062], [0.095, 3.946, -7.037], [-4.033, 8.108, -7.046], [0.03, 8.026, -7.026], [-6.072, 12.032, -5.688], [-10.063, 12.057, -5.7], [-2.002, 8.032, -5.664], [-6.035, 8.02, -5.648], [2.103, 4.026, -5.683], [-1.956, 4.004, -5.669], [-6.022, 10.037, -4.256], [-10.037, 10.037, -4.256], [-2.007, 6.022, -4.256], [-6.022, 6.022, -4.256], [2.007, 2.007, -4.256], [-2.007, 2.007, -4.256], [-4.015, 10.037, -2.844], [-8.029, 10.037, -2.844], [0.0, 6.022, -2.844], [-4.015, 6.022, -2.844], [-8.029, 14.051, -2.844], [0.0, 2.007, -2.844], [-8.029, 8.029, -1.422], [-8.029, 12.044, -1.422], [-4.015, 4.015, -1.422], [-4.015, 8.029, -1.422], [0.0, 0.0, -1.422], [0.0, 4.015, -1.422], [-6.022, 12.044, 0.0], [-10.037, 12.044, 0.0], [-2.007, 8.029, 0.0], [-6.022, 8.029, 0.0], [2.007, 4.015, 0.0], [-2.007, 4.015, 0.0], [-6.022, 10.037, 1.411], [-10.037, 10.037, 1.411], [-2.007, 6.022, 1.411], [-6.022, 6.022, 1.411], [2.007, 2.007, 1.411], [-2.007, 2.007, 1.411], [-4.015, 10.037, 2.822], [-8.029, 10.037, 2.822], [0.0, 6.022, 2.822], [-4.015, 6.022, 2.822], [-8.029, 14.051, 2.822], [0.0, 2.007, 2.822], [-8.029, 8.029, 4.245], [-8.029, 12.044, 4.245], [-4.015, 4.015, 4.245], [-4.015, 8.029, 4.245], [0.0, 0.0, 4.245], [0.0, 4.015, 4.245], [-6.032, 12.044, 5.65], [-10.033, 12.026, 5.676], [-2.003, 8.019, 5.626], [-6.021, 8.082, 5.64], [2.019, 3.995, 5.663], [-2.019, 3.978, 5.698], [-2.045, 10.052, 6.973], [-10.013, 14.034, 7.078], [-6.017, 14.022, 7.084], [-1.985, 6.039, 7.074], [-6.007, 10.078, 7.106], [1.977, 5.955, 7.138], [-4.078, 6.154, 8.367], [0.048, 2.026, 8.489], [-8.044, 9.911, 8.493], [-3.954, 10.127, 8.461], [-8.009, 13.981, 8.552], [-0.046, 5.817, 8.567], [0.044, 8.067, 9.584], [-11.952, 12.05, 9.85], [-7.9, 11.889, 9.882], [-4.38, 8.153, 9.88], [-7.464, 8.026, 10.071], [-0.406, 3.696, 10.537], [2.043, 4.844, 11.101], [-1.923, 7.88, 11.111], [-5.771, 10.985, 11.223], [-2.898, 5.532, 11.413], [-9.96, 11.805, 11.54], [-5.856, 8.696, 11.622], [0.2, 6.627, 12.209], [-3.352, 9.672, 12.56], [-6.244, 13.141, 12.663], [-8.499, 15.469, 12.848], [-8.054, 8.132, 12.616], [0.988, 4.079, 13.08], [-1.262, 2.027, 13.01], [-4.726, 5.027, 12.933], [-7.589, 10.47, 12.834], [1.104, 1.761, 13.042], [-1.388, 4.392, 13.033], [-4.746, 7.319, 13.068], [-2.96, 3.366, 14.462], [-9.293, 12.025, 14.462], [-8.838, 9.439, 14.875], [-0.549, 5.658, 14.766], [-3.186, 5.913, 14.9], [-5.884, 6.324, 14.952], [-6.801, 11.545, 14.971], [2.25, 2.576, 15.053], [-6.272, 8.916, 14.668], [-3.691, 8.522, 15.019], [0.239, 0.591, 15.098], [1.837, 5.041, 15.19], [-4.329, 11.031, 14.897], [-1.263, 8.002, 15.084], [-0.283, 3.105, 15.245], [-7.315, 14.082, 14.986], [-1.732, 4.593, 17.223], [-4.821, 7.527, 17.091], [-7.808, 10.534, 17.028], [1.253, 1.568, 17.276], [-2.341, 7.021, 17.173], [-5.38, 9.992, 16.835], [-8.454, 12.945, 16.766], [0.775, 4.046, 17.427], [-2.818, 9.542, 17.227], [-5.856, 12.599, 17.162], [3.334, 3.485, 17.303], [0.286, 6.608, 17.044], [-1.192, 2.028, 17.434], [-4.243, 5.136, 17.244], [-7.287, 8.096, 16.912], [-10.182, 11.205, 16.807], [-1.232, 8.065, 19.408], [-4.234, 11.092, 19.226], [-7.238, 14.094, 19.401], [1.797, 5.039, 19.534], [-5.792, 6.513, 19.436], [-8.775, 9.524, 19.368], [0.279, 0.528, 19.488], [-2.79, 3.488, 19.241], [-6.227, 9.079, 19.117], [-9.213, 12.06, 19.173], [-0.244, 3.067, 19.592], [-3.237, 6.054, 19.452], [-0.667, 5.622, 19.266], [-3.68, 8.614, 19.526], [-6.668, 11.641, 19.439], [2.295, 2.541, 19.504], [-4.721, 7.563, 21.59], [-7.728, 10.606, 21.485], [1.282, 1.557, 21.741], [-1.712, 4.549, 21.621], [-5.244, 10.057, 21.291], [-8.344, 13.042, 21.474], [0.724, 3.965, 21.825], [-2.241, 6.981, 21.685], [-5.735, 12.652, 21.593], [3.289, 3.578, 21.647], [0.302, 6.559, 21.523], [-2.664, 9.53, 21.692], [-4.137, 5.102, 21.715], [-7.166, 8.092, 21.304], [-10.188, 11.209, 21.429], [-1.136, 2.135, 21.907]]}}, {"contact_face": "(100)", "contact_strains_percent": [-5.2, -5.2], "area_angstrom2": 80.6, "formula": "Al20As45Ga43Ni40Sc27", "electron_barrier_eV": 0.67, "hole_barrier_eV": 1.07, "interface_energy_J_per_m2": -0.08, "rough_electron_barriers_at_the_semiconductors_upper_and_lower_faces_from_the_field_in_its_middle_eV": [0.4, 0.93], "k_mesh": [4, 4, 1], "largest_force_eV_per_angstrom": 0.071, "relaxation_settled": true, "thickest_mixed_layer_angstrom": 2.8, "contact_atoms": 90, "contact_atoms_over_3.6_angstrom_from_the_semiconductors": 60, "structure_from_the_learned_potential": {"lattice_angstrom": [[4.015, 8.029, 0.0], [-8.029, 4.015, 0.0], [-2.026, 2.376, 39.959]], "species": ["Ga", "Ga", "Ga", "Ga", "Sc", "Ga", "Sc", "Sc", "Sc", "Sc", "Ni", "Ni", "Ni", "Ni", "Ni", "Ni", "Ni", "Ni", "Ni", "Ni", "As", "Sc", "Ga", "Ga", "Ga", "Ga", "Sc", "Sc", "Sc", "Sc", "As", "As", "As", "As", "As", "Al", "Al", "Al", "Al", "Al", "As", "As", "As", "As", "As", "Ga", "Ga", "Ga", "Ga", "Ga", "As", "As", "As", "As", "As", "Al", "Al", "Al", "Al", "Al", "As", "As", "As", "As", "As", "Ga", "Ga", "Ga", "Ga", "Ga", "As", "As", "As", "As", "As", "Al", "Al", "Al", "Al", "Al", "As", "As", "As", "As", "As", "Ga", "Ga", "Ga", "Ga", "Ga", "As", "As", "As", "As", "As", "Al", "Al", "Al", "Al", "Al", "As", "As", "As", "As", "As", "Ga", "Ga", "Ga", "Ga", "Sc", "Ga", "Sc", "As", "As", "As", "Sc", "Sc", "Sc", "Sc", "As", "Ga", "Ga", "Ga", "Ga", "Sc", "Ni", "Ni", "Ni", "Ni", "Ni", "Ni", "Ni", "Ni", "Ni", "Ni", "Sc", "Sc", "Sc", "Sc", "Sc", "Ga", "Ga", "Ga", "Ga", "Ga", "Ni", "Ni", "Ni", "Ni", "Ni", "Ni", "Ni", "Ni", "Ni", "Ni", "Ga", "Ga", "Ga", "Ga", "Ga", "Sc", "Sc", "Sc", "Sc", "Sc", "Ni", "Ni", "Ni", "Ni", "Ni", "Ni", "Ni", "Ni", "Ni", "Ni"], "cartesian_positions_angstrom": [[-1.253, 5.599, -16.969], [-4.49, 3.222, -17.024], [-3.596, 8.836, -16.996], [-6.88, 6.457, -17.064], [-4.085, 6.031, -16.907], [1.976, 8.01, -17.122], [-1.663, 2.712, -16.79], [-7.337, 3.618, -16.738], [1.595, 5.275, -16.784], [-0.741, 8.452, -16.746], [-5.592, 7.376, -15.167], [-2.545, 7.393, -15.232], [-5.466, 4.526, -15.154], [-2.682, 4.551, -15.235], [-0.065, 4.038, -15.242], [0.214, 1.594, -14.968], [-2.067, 10.006, -15.108], [-4.529, 9.849, -14.967], [-0.13, 6.503, -14.979], [-3.633, 2.214, -14.942], [-4.061, 6.022, -13.923], [1.99, 8.04, -14.206], [1.492, 5.173, -13.821], [-1.557, 2.827, -13.864], [-0.774, 8.479, -13.769], [-3.292, 11.583, -13.768], [-6.631, 6.266, -12.966], [-3.763, 8.557, -13.044], [-4.297, 3.476, -12.963], [-1.485, 5.76, -13.084], [-5.89, 8.204, -11.344], [-1.814, 8.008, -11.364], [-2.092, 3.849, -11.37], [-6.259, 4.041, -11.314], [2.011, 8.035, -11.552], [-6.075, 6.1, -9.895], [-1.941, 5.957, -9.932], [-2.017, 10.029, -9.898], [1.996, 6.182, -9.965], [-1.991, 1.863, -9.971], [-4.002, 6.027, -8.576], [-3.997, 2.006, -8.529], [-4.036, 10.045, -8.516], [-0.032, 2.015, -8.486], [0.027, 6.027, -8.498], [-4.004, 4.015, -7.111], [-4.021, 8.034, -7.104], [-3.992, 12.042, -7.077], [-0.022, 8.04, -7.084], [-0.0, 4.023, -7.073], [-6.0, 4.016, -5.671], [2.013, 4.008, -5.668], [2.006, 8.03, -5.676], [-2.011, 4.022, -5.668], [-2.023, 8.029, -5.669], [-2.007, 10.037, -4.256], [-6.022, 6.022, -4.256], [2.007, 6.022, -4.256], [-2.007, 2.007, -4.256], [-2.007, 6.022, -4.256], [0.0, 10.037, -2.844], [-4.015, 6.022, -2.844], [-4.015, 10.037, -2.844], [0.0, 2.007, -2.844], [0.0, 6.022, -2.844], [-4.015, 4.015, -1.422], [-4.015, 8.029, -1.422], [0.0, 0.0, -1.422], [0.0, 4.015, -1.422], [0.0, 8.029, -1.422], [-6.022, 4.015, 0.0], [2.007, 4.015, 0.0], [2.007, 8.029, 0.0], [-2.007, 4.015, 0.0], [-2.007, 8.029, 0.0], [-2.007, 10.037, 1.411], [-6.022, 6.022, 1.411], [2.007, 6.022, 1.411], [-2.007, 2.007, 1.411], [-2.007, 6.022, 1.411], [0.0, 10.037, 2.822], [-4.015, 6.022, 2.822], [-4.015, 10.037, 2.822], [0.0, 2.007, 2.822], [0.0, 6.022, 2.822], [-4.015, 4.015, 4.245], [-4.015, 8.029, 4.245], [0.0, 0.0, 4.245], [0.0, 4.015, 4.245], [0.0, 8.029, 4.245], [-5.999, 3.999, 5.69], [2.024, 3.974, 5.698], [1.991, 8.041, 5.704], [-2.015, 4.039, 5.669], [-2.019, 8.028, 5.673], [2.02, 5.993, 7.064], [-2.053, 6.039, 7.067], [-1.956, 10.014, 7.079], [-2.074, 2.066, 7.078], [-5.986, 5.98, 7.119], [-0.022, 1.897, 8.441], [-0.029, 5.983, 8.482], [-3.993, 10.042, 8.496], [-4.02, 2.065, 8.606], [-4.01, 6.007, 8.677], [1.027, 8.019, 9.631], [-0.039, 3.843, 9.832], [-4.056, 8.085, 10.135], [3.62, 8.087, 10.071], [-1.927, 6.276, 10.508], [-4.274, 4.112, 10.407], [-2.232, 10.199, 10.562], [1.846, 4.543, 11.209], [-0.508, 8.302, 11.53], [-1.946, 3.73, 11.422], [2.262, 7.113, 12.43], [-6.458, 5.262, 12.423], [-3.143, 8.025, 13.006], [-4.08, 2.404, 13.153], [-2.805, 10.707, 13.403], [-1.223, 1.935, 13.5], [-3.632, 5.288, 13.346], [2.021, 4.212, 13.623], [-0.437, 7.458, 13.81], [-0.677, 4.674, 13.707], [0.86, 2.303, 14.558], [3.607, 8.015, 14.582], [1.46, 6.397, 14.645], [-5.467, 4.317, 14.702], [-2.198, 6.344, 15.002], [-4.328, 9.462, 14.864], [-2.642, 3.598, 14.991], [-1.658, 9.144, 15.036], [1.162, 8.908, 14.922], [-4.762, 6.751, 14.958], [-1.128, 1.997, 16.434], [1.851, 4.392, 16.41], [-2.862, 10.901, 16.479], [-3.738, 5.15, 16.674], [-0.389, 7.521, 16.581], [2.414, 7.231, 16.704], [-3.279, 8.0, 16.588], [-6.416, 5.601, 16.768], [-4.062, 2.323, 16.604], [-0.976, 4.788, 16.707], [-4.899, 6.92, 18.203], [0.789, 5.924, 18.202], [-1.686, 9.21, 18.118], [-0.04, 0.384, 18.246], [-2.463, 3.504, 18.208], [-5.31, 3.916, 18.269], [0.356, 3.221, 18.211], [-2.099, 6.438, 18.198], [-4.485, 9.575, 18.144], [1.22, 8.823, 18.187], [-2.876, 10.798, 19.825], [-1.251, 1.967, 19.826], [-3.671, 5.188, 19.8], [1.95, 4.393, 19.909], [-0.457, 7.597, 19.768], [-3.276, 8.019, 19.826], [2.367, 7.169, 19.804], [-4.081, 2.34, 19.811], [-6.464, 5.618, 19.816], [-0.87, 4.801, 19.806], [-4.417, 9.636, 21.499], [1.16, 8.763, 21.407], [-5.276, 3.993, 21.389], [0.289, 3.153, 21.438], [-2.08, 6.412, 21.436], [-4.838, 6.769, 21.476], [0.72, 6.044, 21.432], [-1.683, 9.182, 21.442], [-0.051, 0.371, 21.417], [-2.454, 3.569, 21.398]]}, "structure_relaxed_in_r2scan": {"lattice_angstrom": [[4.015, 8.029, 0.0], [-8.029, 4.015, 0.0], [-2.035, 2.379, 40.006]], "species": ["Ga", "Ga", "Ga", "Ga", "Sc", "Ga", "Sc", "Sc", "Sc", "Sc", "Ni", "Ni", "Ni", "Ni", "Ni", "Ni", "Ni", "Ni", "Ni", "Ni", "As", "Sc", "Ga", "Ga", "Ga", "Ga", "Sc", "Sc", "Sc", "Sc", "As", "As", "As", "As", "As", "Al", "Al", "Al", "Al", "Al", "As", "As", "As", "As", "As", "Ga", "Ga", "Ga", "Ga", "Ga", "As", "As", "As", "As", "As", "Al", "Al", "Al", "Al", "Al", "As", "As", "As", "As", "As", "Ga", "Ga", "Ga", "Ga", "Ga", "As", "As", "As", "As", "As", "Al", "Al", "Al", "Al", "Al", "As", "As", "As", "As", "As", "Ga", "Ga", "Ga", "Ga", "Ga", "As", "As", "As", "As", "As", "Al", "Al", "Al", "Al", "Al", "As", "As", "As", "As", "As", "Ga", "Ga", "Ga", "Ga", "Sc", "Ga", "Sc", "As", "As", "As", "Sc", "Sc", "Sc", "Sc", "As", "Ga", "Ga", "Ga", "Ga", "Sc", "Ni", "Ni", "Ni", "Ni", "Ni", "Ni", "Ni", "Ni", "Ni", "Ni", "Sc", "Sc", "Sc", "Sc", "Sc", "Ga", "Ga", "Ga", "Ga", "Ga", "Ni", "Ni", "Ni", "Ni", "Ni", "Ni", "Ni", "Ni", "Ni", "Ni", "Ga", "Ga", "Ga", "Ga", "Ga", "Sc", "Sc", "Sc", "Sc", "Sc", "Ni", "Ni", "Ni", "Ni", "Ni", "Ni", "Ni", "Ni", "Ni", "Ni"], "cartesian_positions_angstrom": [[-1.244, 5.609, -16.974], [-4.474, 3.215, -17.014], [-3.611, 8.826, -16.991], [-6.872, 6.442, -17.031], [-4.068, 6.022, -16.93], [1.98, 8.02, -17.149], [-1.662, 2.716, -16.78], [-7.33, 3.593, -16.731], [1.595, 5.29, -16.765], [-0.739, 8.458, -16.734], [-5.536, 7.402, -15.189], [-2.557, 7.404, -15.243], [-5.475, 4.556, -15.183], [-2.669, 4.556, -15.236], [-0.049, 4.022, -15.25], [0.163, 1.556, -14.956], [-2.041, 10.022, -15.134], [-4.486, 9.831, -14.927], [-0.147, 6.5, -14.961], [-3.624, 2.21, -14.91], [-4.048, 6.021, -13.929], [1.984, 8.017, -14.244], [1.498, 5.173, -13.849], [-1.556, 2.826, -13.872], [-0.805, 8.491, -13.782], [-3.269, 11.567, -13.782], [-6.627, 6.27, -13.005], [-3.785, 8.521, -12.982], [-4.287, 3.506, -12.952], [-1.466, 5.751, -13.066], [-5.943, 8.181, -11.328], [-1.766, 8.001, -11.34], [-2.087, 3.862, -11.342], [-6.296, 4.042, -11.314], [2.0, 8.034, -11.524], [-6.066, 6.092, -9.894], [-1.964, 5.954, -9.92], [-2.013, 10.031, -9.915], [1.99, 6.173, -9.97], [-1.995, 1.862, -9.971], [-4.01, 6.023, -8.548], [-4.002, 2.006, -8.52], [-4.034, 10.039, -8.516], [-0.027, 2.016, -8.478], [0.018, 6.018, -8.486], [-4.008, 4.01, -7.108], [-4.023, 8.034, -7.106], [-3.996, 12.039, -7.086], [-0.022, 8.036, -7.089], [-0.002, 4.018, -7.072], [-6.008, 4.016, -5.664], [2.011, 4.01, -5.661], [2.005, 8.029, -5.67], [-2.014, 4.021, -5.66], [-2.022, 8.03, -5.663], [-2.007, 10.037, -4.256], [-6.022, 6.022, -4.256], [2.007, 6.022, -4.256], [-2.007, 2.007, -4.256], [-2.007, 6.022, -4.256], [0.0, 10.037, -2.844], [-4.015, 6.022, -2.844], [-4.015, 10.037, -2.844], [0.0, 2.007, -2.844], [0.0, 6.022, -2.844], [-4.015, 4.015, -1.422], [-4.015, 8.029, -1.422], [0.0, 0.0, -1.422], [0.0, 4.015, -1.422], [0.0, 8.029, -1.422], [-6.022, 4.015, 0.0], [2.007, 4.015, 0.0], [2.007, 8.029, 0.0], [-2.007, 4.015, 0.0], [-2.007, 8.029, 0.0], [-2.007, 10.037, 1.411], [-6.022, 6.022, 1.411], [2.007, 6.022, 1.411], [-2.007, 2.007, 1.411], [-2.007, 6.022, 1.411], [0.0, 10.037, 2.822], [-4.015, 6.022, 2.822], [-4.015, 10.037, 2.822], [0.0, 2.007, 2.822], [0.0, 6.022, 2.822], [-4.015, 4.015, 4.245], [-4.015, 8.029, 4.245], [0.0, 0.0, 4.245], [0.0, 4.015, 4.245], [0.0, 8.029, 4.245], [-5.999, 3.995, 5.669], [2.025, 3.974, 5.685], [1.997, 8.038, 5.689], [-2.013, 4.039, 5.648], [-2.017, 8.026, 5.658], [2.031, 5.992, 7.062], [-2.047, 6.032, 7.064], [-1.937, 10.012, 7.076], [-2.058, 2.066, 7.069], [-5.978, 5.974, 7.109], [-0.004, 1.918, 8.412], [-0.022, 6.004, 8.454], [-3.975, 10.053, 8.473], [-3.998, 2.097, 8.578], [-3.999, 5.981, 8.651], [1.032, 8.048, 9.626], [-0.008, 3.875, 9.807], [-4.041, 8.051, 10.097], [3.634, 8.122, 10.052], [-1.913, 6.249, 10.529], [-4.243, 4.169, 10.513], [-2.212, 10.204, 10.536], [1.895, 4.572, 11.181], [-0.529, 8.3, 11.516], [-1.877, 3.719, 11.417], [2.31, 7.122, 12.472], [-6.468, 5.266, 12.461], [-3.163, 8.001, 12.969], [-4.1, 2.402, 13.127], [-2.83, 10.695, 13.374], [-1.241, 1.9, 13.471], [-3.663, 5.291, 13.35], [2.013, 4.218, 13.592], [-0.43, 7.461, 13.793], [-0.698, 4.672, 13.776], [0.84, 2.359, 14.544], [3.677, 8.04, 14.611], [1.459, 6.38, 14.613], [-5.466, 4.283, 14.722], [-2.229, 6.378, 14.966], [-4.326, 9.459, 14.85], [-2.689, 3.593, 14.961], [-1.694, 9.126, 15.012], [1.15, 8.896, 14.926], [-4.785, 6.742, 14.938], [-1.154, 2.004, 16.394], [1.854, 4.382, 16.364], [-2.878, 10.868, 16.492], [-3.745, 5.165, 16.673], [-0.398, 7.523, 16.571], [2.41, 7.232, 16.667], [-3.288, 7.994, 16.594], [-6.437, 5.583, 16.726], [-4.095, 2.336, 16.571], [-0.972, 4.806, 16.694], [-4.942, 6.95, 18.185], [0.811, 5.902, 18.189], [-1.681, 9.202, 18.121], [-0.063, 0.394, 18.239], [-2.458, 3.498, 18.178], [-5.322, 3.929, 18.267], [0.354, 3.22, 18.178], [-2.099, 6.434, 18.225], [-4.507, 9.577, 18.15], [1.215, 8.829, 18.173], [-2.875, 10.807, 19.831], [-1.259, 1.967, 19.836], [-3.677, 5.18, 19.813], [1.94, 4.397, 19.937], [-0.461, 7.594, 19.787], [-3.29, 8.022, 19.84], [2.361, 7.17, 19.824], [-4.076, 2.342, 19.813], [-6.478, 5.627, 19.829], [-0.87, 4.786, 19.822], [-4.4, 9.666, 21.543], [1.153, 8.763, 21.44], [-5.283, 3.997, 21.408], [0.27, 3.135, 21.494], [-2.082, 6.405, 21.471], [-4.827, 6.755, 21.508], [0.691, 6.052, 21.477], [-1.686, 9.188, 21.465], [-0.055, 0.372, 21.441], [-2.447, 3.567, 21.447]]}}, {"contact_face": "(110)", "contact_strains_percent": [0.6, -5.2], "area_angstrom2": 96.7, "formula": "Al24As54Ga52Ni52Sc30", "electron_barrier_eV": 0.79, "hole_barrier_eV": 0.94, "interface_energy_J_per_m2": 0.17, "rough_electron_barriers_at_the_semiconductors_upper_and_lower_faces_from_the_field_in_its_middle_eV": [0.66, 0.93], "k_mesh": [4, 2, 1], "largest_force_eV_per_angstrom": 0.077, "relaxation_settled": true, "thickest_mixed_layer_angstrom": 0.6, "contact_atoms": 110, "contact_atoms_over_3.6_angstrom_from_the_semiconductors": 79, "structure_from_the_learned_potential": {"lattice_angstrom": [[8.029, 0.0, 0.0], [0.0, 12.044, 0.0], [0.03, 1.409, 40.009]], "species": ["Sc", "Sc", "Ga", "Ga", "Ga", "Sc", "Ga", "Sc", "Ni", "Ni", "Ni", "Ni", "Ni", "Ni", "Ni", "Ni", "Ga", "Ni", "Ga", "Ni", "Ni", "Ni", "Ni", "Ga", "Ga", "Sc", "Sc", "Sc", "Sc", "As", "As", "As", "As", "As", "As", "Al", "Al", "Al", "Al", "Al", "Al", "As", "As", "As", "As", "As", "As", "Ga", "Ga", "Ga", "Ga", "Ga", "Ga", "As", "As", "As", "As", "As", "As", "Al", "Al", "Al", "Al", "Al", "Al", "As", "As", "As", "As", "As", "As", "Ga", "Ga", "Ga", "Ga", "Ga", "Ga", "As", "As", "As", "As", "As", "As", "Al", "Al", "Al", "Al", "Al", "Al", "As", "As", "As", "As", "As", "As", "Ga", "Ga", "Ga", "Ga", "Ga", "Ga", "As", "As", "As", "As", "As", "As", "Al", "Al", "Al", "Al", "Al", "Al", "As", "As", "As", "As", "As", "As", "Ga", "Ga", "Ga", "Ga", "Ga", "Ga", "Sc", "Sc", "As", "As", "As", "As", "As", "As", "Ni", "Ni", "Ni", "Ni", "Sc", "Sc", "Sc", "Sc", "Ni", "Ni", "Ga", "Ni", "Ga", "Ga", "Ga", "Ni", "Ni", "Ni", "Ni", "Ni", "Sc", "Ga", "Ga", "Sc", "Sc", "Ni", "Sc", "Ga", "Ni", "Ga", "Ni", "Ni", "Ni", "Ni", "Ni", "Sc", "Sc", "Sc", "Sc", "Ni", "Ni", "Ni", "Ni", "Ga", "Ga", "Ga", "Ga", "Ni", "Ni", "Ni", "Ni", "Sc", "Sc", "Sc", "Sc", "Ni", "Ni", "Ni", "Ni", "Ga", "Ga", "Ga", "Ga", "Ni", "Ni", "Ni", "Ni", "Sc", "Sc", "Sc", "Sc", "Ni", "Ni", "Ni", "Ni", "Ga", "Ga", "Ga", "Ga"], "cartesian_positions_angstrom": [[2.012, 1.494, -15.699], [6.031, 1.551, -15.696], [6.029, 10.673, -15.585], [6.03, 4.708, -15.515], [2.016, 4.652, -15.415], [6.034, 7.661, -15.418], [2.014, 10.59, -15.098], [2.018, 7.648, -14.652], [4.005, 6.194, -15.356], [0.023, 6.196, -15.35], [4.037, 3.308, -15.537], [4.039, -0.294, -14.921], [-0.011, -0.296, -14.923], [-0.004, 3.31, -15.533], [4.019, 9.194, -15.218], [8.038, 9.195, -15.225], [4.042, 1.682, -13.615], [6.03, 0.161, -13.497], [8.015, 1.679, -13.614], [6.03, 3.03, -13.681], [2.014, 3.005, -13.646], [2.016, 0.342, -13.443], [6.03, 9.402, -13.538], [4.277, 7.707, -13.158], [7.786, 7.712, -13.159], [4.028, 4.656, -13.142], [8.029, 4.654, -13.14], [3.945, 10.726, -12.567], [0.084, 10.726, -12.565], [2.011, 8.153, -11.685], [6.029, 8.109, -11.384], [2.01, 4.004, -11.444], [6.023, 3.956, -11.447], [6.023, 12.017, -11.218], [2.008, 0.041, -11.166], [2.008, 6.082, -10.122], [2.006, 10.028, -9.894], [6.023, 5.956, -10.031], [6.022, 10.072, -9.797], [6.025, 2.05, -9.904], [2.011, 2.115, -9.872], [0.022, 6.05, -8.618], [3.996, 6.051, -8.618], [3.992, 9.985, -8.462], [0.021, 9.985, -8.461], [8.026, 2.036, -8.493], [4.023, 2.036, -8.493], [0.007, 4.049, -7.113], [4.007, 12.068, -7.088], [0.012, 12.068, -7.088], [4.012, 4.049, -7.113], [0.001, 7.972, -7.078], [4.015, 7.973, -7.078], [6.025, -0.006, -5.675], [6.024, 4.038, -5.685], [6.023, 8.015, -5.665], [2.01, -0.0, -5.661], [2.01, 4.032, -5.679], [2.009, 8.013, -5.662], [6.022, 10.037, -4.256], [6.022, 2.007, -4.256], [6.022, 6.022, -4.256], [2.007, 10.037, -4.256], [2.007, 2.007, -4.256], [2.007, 6.022, -4.256], [0.0, 10.037, -2.844], [0.0, 2.007, -2.844], [0.0, 6.022, -2.844], [4.015, 10.037, -2.844], [4.015, 2.007, -2.844], [4.015, 6.022, -2.844], [0.0, 0.0, -1.422], [8.029, 4.015, -1.422], [8.029, 8.029, -1.422], [4.015, 12.044, -1.422], [4.015, 4.015, -1.422], [4.015, 8.029, -1.422], [6.022, 0.0, 0.0], [6.022, 4.015, 0.0], [6.022, 8.029, 0.0], [2.007, 0.0, 0.0], [2.007, 4.015, 0.0], [2.007, 8.029, 0.0], [6.022, 10.037, 1.411], [6.022, 2.007, 1.411], [6.022, 6.022, 1.411], [2.007, 10.037, 1.411], [2.007, 2.007, 1.411], [2.007, 6.022, 1.411], [0.0, 10.037, 2.822], [0.0, 2.007, 2.822], [0.0, 6.022, 2.822], [4.015, 10.037, 2.822], [4.015, 2.007, 2.822], [4.015, 6.022, 2.822], [0.0, 0.0, 4.245], [8.029, 4.015, 4.245], [8.029, 8.029, 4.245], [4.015, 12.044, 4.245], [4.015, 4.015, 4.245], [4.015, 8.029, 4.245], [6.029, -0.003, 5.698], [6.041, 3.997, 5.672], [6.042, 8.046, 5.67], [1.998, 0.003, 5.705], [1.988, 3.994, 5.675], [1.99, 8.03, 5.679], [6.104, 6.024, 7.032], [1.937, 6.004, 7.056], [1.969, 10.029, 7.104], [6.044, 10.034, 7.11], [6.047, 2.005, 7.11], [1.96, 2.015, 7.126], [4.034, 5.996, 8.292], [4.002, 9.804, 8.483], [4.011, 2.225, 8.493], [-0.005, 5.993, 8.556], [8.024, 10.052, 8.62], [8.007, 1.983, 8.644], [3.934, -0.011, 9.345], [0.03, 7.996, 9.97], [-0.01, 12.031, 10.12], [7.991, 4.019, 10.037], [4.042, 7.242, 10.368], [4.137, 4.752, 10.38], [4.093, 9.978, 11.211], [4.166, 2.051, 11.215], [1.99, 8.044, 11.504], [6.112, 8.053, 11.527], [2.022, 3.966, 11.462], [2.087, -0.01, 11.599], [6.041, -0.008, 11.74], [6.171, 4.029, 11.796], [2.062, 10.044, 12.849], [2.074, 1.989, 12.805], [6.051, 10.052, 12.948], [6.058, 1.978, 13.036], [4.179, 5.962, 13.103], [7.953, 5.986, 13.146], [0.106, 12.05, 13.64], [3.983, 12.053, 13.794], [2.035, 7.601, 13.757], [2.027, 4.431, 13.722], [0.086, 2.886, 13.812], [6.062, 7.696, 13.796], [0.069, 9.208, 13.911], [4.02, 9.24, 14.023], [3.995, 2.856, 13.95], [4.058, 7.265, 15.318], [0.019, 7.286, 15.344], [0.068, 4.634, 15.647], [4.006, 4.597, 15.677], [-0.003, 1.404, 15.974], [6.082, 3.058, 15.706], [6.048, 6.014, 15.679], [2.045, 6.018, 15.629], [2.026, 9.048, 15.984], [6.068, 9.073, 15.943], [0.025, 10.736, 16.075], [2.004, 2.933, 15.818], [6.038, 0.04, 16.006], [4.064, 1.464, 16.087], [2.046, 0.016, 16.102], [4.05, 10.718, 16.155], [2.04, 10.588, 18.255], [2.035, 4.606, 17.821], [6.053, 10.574, 18.119], [6.055, 4.666, 17.873], [0.076, 6.244, 17.843], [0.011, 0.136, 18.158], [4.005, 6.247, 17.839], [4.071, 0.136, 18.208], [6.058, 7.727, 18.185], [6.055, 1.74, 17.981], [2.037, 7.89, 18.398], [2.041, 1.677, 18.065], [4.061, 3.196, 17.951], [4.05, 9.201, 18.172], [0.016, 3.181, 17.95], [0.028, 9.207, 18.157], [0.026, 7.598, 20.107], [0.033, 1.619, 20.242], [4.053, 7.578, 20.088], [4.052, 1.604, 20.287], [6.053, 3.193, 20.102], [6.051, 9.153, 20.316], [2.046, 3.258, 20.042], [2.05, 9.177, 20.544], [4.069, 4.804, 20.052], [4.064, 10.735, 20.363], [0.016, 4.801, 20.062], [0.024, 10.72, 20.32], [2.033, 0.136, 20.229], [2.038, 6.147, 20.108], [6.068, 0.116, 20.262], [6.058, 6.177, 20.175], [6.058, 4.734, 22.297], [6.057, 10.719, 22.381], [2.039, 4.586, 22.307], [2.04, 10.378, 23.14], [3.894, 0.164, 22.533], [3.945, 6.263, 22.345], [0.192, 0.16, 22.52], [0.142, 6.262, 22.349], [2.041, 1.867, 21.988], [2.042, 7.948, 23.047], [6.06, 1.636, 22.158], [6.059, 7.654, 22.421], [-0.009, 9.214, 22.51], [-0.004, 3.238, 22.218], [4.095, 9.216, 22.527], [4.087, 3.244, 22.228]]}, "structure_relaxed_in_r2scan": {"lattice_angstrom": [[8.029, 0.0, 0.0], [0.0, 12.044, 0.0], [0.032, 1.367, 40.018]], "species": ["Sc", "Sc", "Ga", "Ga", "Ga", "Sc", "Ga", "Sc", "Ni", "Ni", "Ni", "Ni", "Ni", "Ni", "Ni", "Ni", "Ga", "Ni", "Ga", "Ni", "Ni", "Ni", "Ni", "Ga", "Ga", "Sc", "Sc", "Sc", "Sc", "As", "As", "As", "As", "As", "As", "Al", "Al", "Al", "Al", "Al", "Al", "As", "As", "As", "As", "As", "As", "Ga", "Ga", "Ga", "Ga", "Ga", "Ga", "As", "As", "As", "As", "As", "As", "Al", "Al", "Al", "Al", "Al", "Al", "As", "As", "As", "As", "As", "As", "Ga", "Ga", "Ga", "Ga", "Ga", "Ga", "As", "As", "As", "As", "As", "As", "Al", "Al", "Al", "Al", "Al", "Al", "As", "As", "As", "As", "As", "As", "Ga", "Ga", "Ga", "Ga", "Ga", "Ga", "As", "As", "As", "As", "As", "As", "Al", "Al", "Al", "Al", "Al", "Al", "As", "As", "As", "As", "As", "As", "Ga", "Ga", "Ga", "Ga", "Ga", "Ga", "Sc", "Sc", "As", "As", "As", "As", "As", "As", "Ni", "Ni", "Ni", "Ni", "Sc", "Sc", "Sc", "Sc", "Ni", "Ni", "Ga", "Ni", "Ga", "Ga", "Ga", "Ni", "Ni", "Ni", "Ni", "Ni", "Sc", "Ga", "Ga", "Sc", "Sc", "Ni", "Sc", "Ga", "Ni", "Ga", "Ni", "Ni", "Ni", "Ni", "Ni", "Sc", "Sc", "Sc", "Sc", "Ni", "Ni", "Ni", "Ni", "Ga", "Ga", "Ga", "Ga", "Ni", "Ni", "Ni", "Ni", "Sc", "Sc", "Sc", "Sc", "Ni", "Ni", "Ni", "Ni", "Ga", "Ga", "Ga", "Ga", "Ni", "Ni", "Ni", "Ni", "Sc", "Sc", "Sc", "Sc", "Ni", "Ni", "Ni", "Ni", "Ga", "Ga", "Ga", "Ga"], "cartesian_positions_angstrom": [[2.012, 1.47, -15.711], [6.026, 1.538, -15.71], [6.03, 10.705, -15.619], [6.027, 4.738, -15.536], [2.011, 4.683, -15.412], [6.029, 7.697, -15.473], [2.009, 10.596, -15.068], [2.013, 7.696, -14.546], [3.994, 6.242, -15.322], [0.031, 6.244, -15.321], [4.03, 3.348, -15.528], [4.032, -0.282, -14.902], [-0.005, -0.266, -14.925], [-0.006, 3.345, -15.528], [4.016, 9.215, -15.25], [8.036, 9.217, -15.262], [4.043, 1.706, -13.608], [6.029, 0.138, -13.516], [8.008, 1.706, -13.607], [6.024, 3.066, -13.714], [2.01, 3.035, -13.677], [2.011, 0.35, -13.452], [6.024, 9.432, -13.571], [4.334, 7.726, -13.197], [7.721, 7.732, -13.2], [4.022, 4.684, -13.135], [8.027, 4.687, -13.135], [3.923, 10.709, -12.551], [0.096, 10.712, -12.567], [2.009, 8.123, -11.681], [6.026, 8.091, -11.373], [2.01, 3.991, -11.435], [6.025, 3.949, -11.445], [6.026, 11.982, -11.222], [2.006, 0.016, -11.164], [2.008, 6.064, -10.116], [2.006, 10.007, -9.901], [6.023, 5.949, -10.033], [6.023, 10.044, -9.807], [6.023, 2.021, -9.934], [2.008, 2.09, -9.889], [0.019, 6.038, -8.606], [3.996, 6.038, -8.606], [3.992, 9.974, -8.454], [0.022, 9.974, -8.452], [8.021, 2.025, -8.499], [4.024, 2.025, -8.499], [0.005, 4.04, -7.119], [4.005, 12.055, -7.098], [0.011, 12.055, -7.097], [4.012, 4.04, -7.119], [0.001, 7.967, -7.073], [4.015, 7.968, -7.074], [6.022, -0.006, -5.676], [6.022, 4.034, -5.684], [6.022, 8.013, -5.659], [2.008, -0.0, -5.663], [2.008, 4.027, -5.678], [2.008, 8.011, -5.657], [6.022, 10.037, -4.256], [6.022, 2.007, -4.256], [6.022, 6.022, -4.256], [2.007, 10.037, -4.256], [2.007, 2.007, -4.256], [2.007, 6.022, -4.256], [0.0, 10.037, -2.844], [0.0, 2.007, -2.844], [0.0, 6.022, -2.844], [4.015, 10.037, -2.844], [4.015, 2.007, -2.844], [4.015, 6.022, -2.844], [0.0, 0.0, -1.422], [8.029, 4.015, -1.422], [8.029, 8.029, -1.422], [4.015, 12.044, -1.422], [4.015, 4.015, -1.422], [4.015, 8.029, -1.422], [6.022, 0.0, 0.0], [6.022, 4.015, 0.0], [6.022, 8.029, 0.0], [2.007, 0.0, 0.0], [2.007, 4.015, 0.0], [2.007, 8.029, 0.0], [6.022, 10.037, 1.411], [6.022, 2.007, 1.411], [6.022, 6.022, 1.411], [2.007, 10.037, 1.411], [2.007, 2.007, 1.411], [2.007, 6.022, 1.411], [0.0, 10.037, 2.822], [0.0, 2.007, 2.822], [0.0, 6.022, 2.822], [4.015, 10.037, 2.822], [4.015, 2.007, 2.822], [4.015, 6.022, 2.822], [0.0, 0.0, 4.245], [8.029, 4.015, 4.245], [8.029, 8.029, 4.245], [4.015, 12.044, 4.245], [4.015, 4.015, 4.245], [4.015, 8.029, 4.245], [6.034, -0.002, 5.679], [6.044, 4.003, 5.661], [6.044, 8.042, 5.659], [2.0, 0.005, 5.688], [1.99, 4.001, 5.664], [1.989, 8.031, 5.668], [6.093, 6.025, 7.047], [1.956, 6.009, 7.066], [1.982, 10.034, 7.097], [6.061, 10.035, 7.099], [6.07, 2.005, 7.095], [1.977, 2.015, 7.113], [4.036, 6.018, 8.312], [4.024, 9.798, 8.454], [4.037, 2.231, 8.459], [0.0, 6.005, 8.553], [8.039, 10.053, 8.596], [8.031, 1.988, 8.618], [4.029, -0.014, 9.299], [0.03, 8.014, 9.983], [0.018, 12.034, 10.112], [7.996, 4.015, 10.031], [4.049, 7.24, 10.431], [4.114, 4.787, 10.43], [4.057, 9.994, 11.193], [4.104, 2.025, 11.172], [1.979, 8.067, 11.524], [6.124, 8.066, 11.55], [2.013, 3.945, 11.492], [2.084, -0.024, 11.637], [6.003, -0.008, 11.633], [6.165, 4.022, 11.779], [2.05, 10.056, 12.875], [2.043, 1.961, 12.815], [6.036, 10.083, 12.931], [6.048, 1.968, 12.97], [4.16, 5.943, 13.115], [7.943, 5.962, 13.152], [0.04, 12.046, 13.668], [4.022, 12.055, 13.828], [2.029, 7.615, 13.766], [2.021, 4.406, 13.744], [0.061, 2.892, 13.834], [6.057, 7.701, 13.796], [0.05, 9.212, 13.923], [4.018, 9.247, 14.031], [3.998, 2.858, 13.945], [4.06, 7.26, 15.309], [0.012, 7.278, 15.324], [0.072, 4.642, 15.641], [3.988, 4.608, 15.671], [-0.008, 1.373, 15.988], [6.068, 3.057, 15.715], [6.047, 6.038, 15.71], [2.039, 6.029, 15.618], [2.024, 9.015, 15.996], [6.058, 9.064, 15.928], [0.021, 10.754, 16.077], [2.004, 2.896, 15.813], [6.034, 0.036, 16.043], [4.064, 1.438, 16.099], [2.04, 0.002, 16.131], [4.039, 10.728, 16.163], [2.041, 10.568, 18.29], [2.031, 4.56, 17.742], [6.05, 10.559, 18.104], [6.056, 4.674, 17.834], [0.116, 6.248, 17.841], [0.013, 0.122, 18.163], [3.961, 6.248, 17.837], [4.065, 0.124, 18.217], [6.056, 7.691, 18.158], [6.052, 1.743, 17.996], [2.036, 7.936, 18.464], [2.039, 1.678, 18.092], [4.062, 3.189, 17.957], [4.062, 9.182, 18.148], [0.012, 3.173, 17.952], [0.013, 9.187, 18.122], [0.02, 7.601, 20.114], [0.044, 1.639, 20.214], [4.064, 7.586, 20.103], [4.046, 1.618, 20.273], [6.052, 3.223, 20.096], [6.052, 9.153, 20.286], [2.047, 3.31, 20.024], [2.05, 9.179, 20.613], [4.064, 4.841, 20.107], [4.07, 10.736, 20.366], [0.022, 4.839, 20.108], [0.018, 10.714, 20.306], [2.033, 0.129, 20.232], [2.04, 6.179, 20.135], [6.07, 0.122, 20.234], [6.06, 6.187, 20.169], [6.061, 4.727, 22.304], [6.058, 10.737, 22.348], [2.042, 4.562, 22.351], [2.046, 10.338, 23.192], [3.858, 0.17, 22.561], [3.92, 6.276, 22.366], [0.226, 0.16, 22.536], [0.167, 6.275, 22.368], [2.039, 1.889, 21.931], [2.043, 7.97, 23.124], [6.062, 1.622, 22.112], [6.06, 7.639, 22.374], [-0.02, 9.214, 22.476], [-0.007, 3.227, 22.225], [4.109, 9.214, 22.492], [4.092, 3.234, 22.233]]}}], "notes_on_the_results": {"notes": ["the chemical potentials given are in the middle of the range that the two crystals allow; the search could add or remove atoms at those, as if from a reservoir, and the interface energy includes what that gained; had the two crystals been their only source, with pure elements left over, the same cells would give about 1.1 J/m², or less if those elements reacted in turn", "in 2 of its 4 cells the two crystals have mixed, so the interface isn't abrupt: the barrier there is that of the mixed layer found, and not of the contact's own crystal and face, and the interface energy includes the heat of that reaction, as far as this thin cell and short search let it go"]}, "run_times": ["structure search with the learned potential PET-MAD, 5 runs (139 to 212 atoms): 512 to 1,044 s each on 16 vCPUs (AMD EPYC, Intel Xeon).", "r²SCAN relaxation in our DFT code, 2 runs (139 to 175 atoms): 167 to 230 s each on 16 vCPUs (AMD EPYC).", "r²SCAN single point in our DFT code (139 atoms): 1,541 s on 16 vCPUs (Intel Xeon).", "r²SCAN relaxation in our DFT code, 2 runs (208 to 212 atoms): 194 to 306 s each on 60 vCPUs (AMD EPYC).", "r²SCAN single point in our DFT code, 3 runs (175 to 212 atoms): 156 to 325 s each on 60 vCPUs (AMD EPYC)."]}